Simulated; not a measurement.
{"formula": "Ac3Ga6O14", "space_group": "P321", "property": "electric field gradients and quadrupole couplings", "method": {"name": "r²SCAN", "program": "dft", "known_error": "In our tests on 74 crystals, none a known magnet or with a U, 83 quadrupole couplings lay typically 10% from the measured ones, but small ones can be far off, and in four salts with nearly degenerate d orbitals Fe's Mössbauer splittings were mostly 1.6 to 3 times too large."}, "notes": ["The gradients are for atoms at rest. Vzz is the tensor's principal value of largest size. A coupling is the size of eQVzz/h, for the isotope's tabulated quadrupole moment Q (Stone, IAEA, INDC(NDS)-0833, 2021). A site's number counts its element's sites in the structure's order.", "We haven't compared a gradient at Ac with measurement, so the known error doesn't cover it.", "The gradients are those of the magnetic state, whose order, uneven filling of the orbitals or slight distortion can give a site a gradient or an asymmetry that the structure's symmetry forbids. Where it makes a site's atoms differ, the largest is given. An NQR line leaves out the hyperfine field of that order, which would split it.", "The values leave out spin–orbit coupling.", "The remaining notes are on the crystal's structure and ground state.", "Without a U, r²SCAN can turn an insulating oxide or halide with moments into a metal.", "r²SCAN can give a metal moments that are too large, or that the real one lacks, and can choose the wrong order."], "caution": "Some of these results are doubtful; see the notes after them.", "structure": {"cell": {"a": 8.398, "c": 5.168}, "sites": [["Ga", "1a", 0, 0, 0], ["Ga", "2d", "1/3", "2/3", 0.4726], ["Ga", "3f", 0.7608, 0, 0.5], ["Ac", "3e", 0.4227, 0, 0], ["O", "2d", "1/3", "2/3", 0.8217], ["O", "6g", 0.0849, 0.2166, 0.7651], ["O", "6g", 0.1544, 0.6992, 0.3149]], "relaxed_in": "r²SCAN", "starting_structure": "a guess, made by putting other elements into another crystal's structure, and relaxing or resizing it with learned potentials"}, "values": {"sites": {"Ga1": {"Vzz_1e21_V_per_m2": -2.25, "asymmetry": 0.0, "Vzz_axis": "along c", "isotope": "69Ga", "quadrupole_coupling_size_MHz": 9.3, "highest_NQR_line_MHz": 4.65}, "Ga2": {"Vzz_1e21_V_per_m2": -4.61, "asymmetry": 0.0, "Vzz_axis": "along c (towards a neighbouring O)", "isotope": "69Ga", "quadrupole_coupling_size_MHz": 19.1, "highest_NQR_line_MHz": 9.53}, "Ga3": {"Vzz_1e21_V_per_m2": -7.63, "asymmetry": 0.07, "Vzz_axis": "at 25° to its shortest bond (to O)", "isotope": "69Ga", "quadrupole_coupling_size_MHz": 31.6, "highest_NQR_line_MHz": 15.8}, "Ac": {"Vzz_1e21_V_per_m2": 27.2, "asymmetry": 0.49}, "O1": {"Vzz_1e21_V_per_m2": 5.83, "asymmetry": 0.0, "isotope": "17O", "quadrupole_coupling_size_MHz": 3.61, "highest_NQR_line_MHz": 1.08}, "O2": {"Vzz_1e21_V_per_m2": 4.47, "asymmetry": 0.23, "isotope": "17O", "quadrupole_coupling_size_MHz": 2.76, "highest_NQR_line_MHz": 0.821}, "O3": {"Vzz_1e21_V_per_m2": 5.37, "asymmetry": 0.62, "isotope": "17O", "quadrupole_coupling_size_MHz": 3.32, "highest_NQR_line_MHz": 0.936}}}, "ground_state": {"method": "r²SCAN", "program": "dft", "energy_above_hull_meV_per_atom": 41, "magnetic_order": "ferromagnetic"}, "notes_on_the_results": {"notes": ["By Löwdin's projections, Ga1's p orbital along the axis of Vzz holds 0.43 electrons, and the two across it 0.42 each on average; Ga2's p orbital along the axis of Vzz holds 0.46 electrons, and the two across it 0.44 each on average; Ga3's p orbital along the axis of Vzz holds 0.44 electrons, and the two across it 0.42 each on average. These counts move charge from anions to cations, so they compare only between sites with like neighbours, and to about 0.03 electron. In our tests an imbalance of under 0.2 electron followed the gradient poorly.", "At Ac, O1, O2 and O3, a coarser mesh of k-points may change the gradient by up to a quarter, or by 0.04 × 10²¹ V/m² where it is small.", "The remaining notes are on the crystal's structure and ground state.", "The ground state's Fermi level lies about 0.1 eV below a gap of about 3.8 eV, with 1 hole between them for every 23 atoms. A functional without exact exchange, or a high symmetry, can spread out a carrier that the real crystal traps."]}, "run_times": {"this_property": ["r²SCAN single point with electric field gradients, 2 runs (23 atoms, spin-polarised): 2.2 min (288 k-points) and 4.1 min (768 k-points) on 16 vCPUs (Intel Xeon).", "r²SCAN single point (23 atoms, 288 k-points, spin-polarised): 2.8 min on 16 vCPUs (Intel Xeon).", "Together these used 2.4 vCPU-hours."]}}